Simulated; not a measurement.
{"formula": "TbErAg2Se4", "space_group": "Cmm2", "property": "point defect", "of": {"defect": "Zr on Tb's site"}, "method": {"name": "DD-RSH-CAM supercell at one k-point, with the atoms held where r²SCAN left them after a search in PBEsol, and corrected for its size", "program": "VASP 6.6.1, with our DFT code for the band gap and the permittivities, and pydefect 0.10.1 for the correction", "known_error": "Seventeen donors' levels were 0.19 eV from measured ones on average, but the six deeper than 0.1 eV were 0.4 off and the worst 1.7."}, "notes": ["Charges from +1 to −1 were calculated, in a supercell of 48 atoms whose images lie 9.6 Å apart. There, at one mean-value k-point, away from Γ, VASP relaxed eleven defect structures with PBEsol, and then, with r²SCAN, the best at each charge that the defect held. A relaxation stops, often at its first step in the second functional, once it is predicted to gain under 4 meV more in the first or 8 meV in the second, and that gain is counted. One that runs out of steps may have up to 50 meV left. The size correction (after Kumagai and Oba) uses a static permittivity of 17.3 to 17.9 by axis.", "Where Zr has a partly filled d or f shell, its levels are less sure, since its structures and spins come from semilocal functionals, and a hybrid too can misplace such a shell.", "Each charge's spin was chosen at a k-point that splits degenerate levels, and in PBEsol unless another came close there, so a higher one may be the true one. Only the nearest neighbours are listed, so longer bonds may be left out.", "The remaining notes are on the crystal's structure and ground state.", "Tb and Er are calculated as trivalent, with their 4f electrons held in the core, so those moments and levels are left out. Their PAW files are pslibrary's, regenerated with an added f projector that was set by agreement with VASP.", "r²SCAN puts Cu's and Ag's filled d levels too high, so such a compound's gap is typically 0.6 to 1.1 eV too narrow, and can close."], "caution": "Some of these results are doubtful; see the notes after them.", "structure": {"cell": {"a": 9.553, "b": 9.552, "c": 4.262}, "sites": [["Ag", "4c", 0.25, 0.25, 0], ["Tb", "2a", 0, 0, 0.2108], ["Er", "2b", 0, 0.5, 0.7845], ["Se", "4d", 0.204, 0, 0.7191], ["Se", "4e", 0, 0.3005, 0.2757]], "relaxed_in": "r²SCAN", "starting_structure": "a calculated one from the Open Quantum Materials Database"}, "values": {"host_band_gap_eV": 2.06, "stable_charges": [1, 0, -1], "further_charges_may_be_stable": true, "transition_levels": [{"charges": "+1/0", "above_valence_band_eV": 1.31, "below_conduction_band_eV": 0.75}, {"charges": "0/-1", "above_valence_band_eV": 2.05, "below_conduction_band_eV": 0.01}]}, "ground_state": {"method": "r²SCAN", "program": "our DFT code", "energy_above_hull_meV_per_atom": 0, "magnetic_order_without_4f_moments": "none"}, "notes_on_the_results": {"notes": ["VASP then ran DD-RSH-CAM on four of the defect's structures and on the perfect cell, with the atoms held. Those are the states that were stable in r²SCAN or might become so, with any other spin that lay lowest in PBEsol but that neither of the two could hold, and the hybrid hasn't tested any other charge. The valence-band top is the perfect cell's highest level, moved by r²SCAN's step from its k-point to the true top, and the gap of 2.1 eV is DD-RSH-CAM's by our DFT code. The 4f electrons of Tb and Er are held in the core, so any band edge, level or trapping that they would bring is left out. DD-RSH-CAM's share of exact exchange falls from 100% at short range to 13% at long range, which is the inverse of the crystal's electronic permittivity, and is half way between at 0.4 Å.", "As the Fermi level rises through the gap, the defect's charge goes from +1 to 0, then −1. (+1/0) lies 1.31 eV above the valence-band top and 0.75 eV below the conduction-band bottom. (0/−1) lies 2.05 eV above the valence-band top and 0.01 eV below the conduction-band bottom.", "Counting from the valence-band top, the study from r²SCAN's energies, in HSE06's gap of 1.8 eV, has (+1/0) at 1.20 eV. That puts (+1/0) 0.62 eV below HSE06's conduction-band bottom. That study's energy at a charge of 0 isn't plain r²SCAN's, whose self-interaction tends to spread a carrier. The trapped electron's energy is taken from its orbital, as calculated in the same structure without that carrier.", "At a charge of +1, it has 6 Se at 2.69 to 2.82 Å, where Tb had 6 Se at 2.86 to 2.91 Å. At a charge of 0, with one unpaired electron and 83% of the atoms' spin on one Zr, it has 6 Se at 2.78 to 2.85 Å, where Tb had 6 Se at 2.86 to 2.91 Å. At a charge of −1, with two unpaired electrons and 76% of the atoms' spin on one Zr, it has 6 Se at 2.85 to 2.90 Å and 2 Ag at 3.46 Å, where Tb had 6 Se at 2.86 to 2.91 Å and 2 Ag at 3.49 Å.", "With self-interaction taken out, the study in r²SCAN traps an electron 0.62 eV from the conduction-band bottom, at a charge of 0. Methods can differ by half an eV or more on such a carrier, even on one structure.", "No starting structure put a second electron into the first one's distortion, so a state with two may lie lower than any here, which would deepen its level or add one.", "The level (0/−1) lies so near the conduction-band bottom that the charge −1 may not be stable."]}, "run_times": {"this_property": ["Our DFT code, r²SCAN DFPT permittivity and Born charges with their ground state (8 atoms, 128 k-points, 1,024-point k-mesh for the field's response in a reduced basis): 2.5 min on 16 vCPUs (AMD EPYC).", "Our DFT code, RPA@r²SCAN dielectric matrix at one q-point with its ground state (8 atoms, 2 k-points, 811 empty bands, 150 eV screening cutoff): 8 s on 16 vCPUs (AMD EPYC).", "Our DFT code, DD-RSH-CAM single point (8 atoms, 105 k-points): 2.8 min on 16 vCPUs (Intel Xeon).", "Our DFT code, DD-RSH-CAM's screened stand-in single point with band energies (8 atoms, 105 k-points, bands at 3 k-points): 98 s on 16 vCPUs (AMD EPYC).", "Our DFT code, r²SCAN single point (8 atoms, 48 k-points): 22 s on 4 vCPUs (Intel Xeon).", "Our DFT code, HSE06 single point with band energies (8 atoms, 105 k-points, bands at 3 k-points): 94 s on 16 vCPUs (AMD EPYC).", "Our DFT code, r²SCAN single point with band energies (8 atoms, 108 k-points, bands at 4 k-points): 29 s on 4 vCPUs (Intel Xeon).", "Our DFT code, r²SCAN DFPT Γ-point phonons, permittivity and Born charges with their ground state (8 atoms, 128 k-points, 1,024-point k-mesh for the field's response in a reduced basis): 8.3 min on 16 vCPUs (Intel Xeon).", "pydefect, finite-size charge corrections, 19 runs: 2 s each on 4 vCPUs, summing to 38 s.", "Its runs, timed or not, include those on the perfect crystal, and the semilocal search for the defect's structures."]}}